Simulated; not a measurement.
{"series": "Exchange of Me in MMe4 with NH3, in the gas", "what_changes": "the central atom, M", "about": "These values are gathered from the members' own records, and the series may have further members that aren't given here. A pair of members is compared in the methods that have both. The methods disagree on it if two put it in opposite orders, each by more than any stated margin, and it's otherwise too close to tell if one is within that margin. Signs are counted likewise. A percentage is null where the mean size is within the margin. Agreement between methods doesn't show that they're right.", "quantities": [{"quantity": "the reaction's enthalpy at 298 K, in kJ/mol", "methods_and_checks": ["Single points, in Gaussian bases, on PBE0-D3(BJ) structures, with shared vibrational and spin–orbit terms. CCSD(T) is in a triple-zeta basis, with MP2's correction to quadruple zeta. A member may never have been made. The check that follows covers only the members that are marked as within it. On 30 measured exchange enthalpies (nearly all the mean, per ligand, of replacing all of a centre's halides, methyls or hydrides with HF or water), ωB97M-V is off by a mean of 5 kJ/mol (11%), and passes the marks that were set beforehand."], "members": [{"member": "TiMe4", "ωB97M-V": -109.9, "PBE0-D3(BJ)": -108.2, "r²SCAN-D4": -112.3, "ωB97M(2)": -115.6, "CCSD(T)": -115.7}, {"member": "ZrMe4", "ωB97M-V": -114.6, "PBE0-D3(BJ)": -110.3, "r²SCAN-D4": -113.7, "ωB97M(2)": -118.1, "CCSD(T)": -116.8}, {"member": "HfMe4", "ωB97M-V": -116.9, "PBE0-D3(BJ)": -113.0, "r²SCAN-D4": -117.4, "ωB97M(2)": -119.5, "CCSD(T)": -122.4}, {"member": "VMe4", "ωB97M-V": -109.7, "PBE0-D3(BJ)": -110.4, "r²SCAN-D4": -115.7, "ωB97M(2)": -117.7, "CCSD(T)": -117.0}, {"member": "SiMe4", "note": "It's within the check.", "ωB97M-V": -56.4, "PBE0-D3(BJ)": -52.1, "r²SCAN-D4": -57.2, "ωB97M(2)": -57.0, "CCSD(T)": -57.4}, {"member": "GeMe4", "ωB97M-V": -23.6, "PBE0-D3(BJ)": -21.2, "r²SCAN-D4": -25.7, "ωB97M(2)": -24.8, "CCSD(T)": -24.1}, {"member": "SnMe4", "ωB97M-V": -20.6, "PBE0-D3(BJ)": -18.3, "r²SCAN-D4": -24.4, "ωB97M(2)": -22.1, "CCSD(T)": -21.3}], "agreement": {"margin": 4.0, "all methods": {"on_each_member's_sign": {"agree": 7, "disagree": 0}, "on_each_pair's_order": {"agree": 14, "disagree": 0, "too_close_to_tell": 7}}, "PBE0-D3(BJ) against ωB97M-V": {"on_each_member's_sign": {"agree": 7, "disagree": 0}, "on_each_pair's_order": {"agree": 15, "disagree": 0, "too_close_to_tell": 6}, "mean_difference": 2.6, "mean_absolute_difference_as_percent_of_the_mean_size": 3.6, "mean_absolute_difference_in_changes_between_members_as_percent_of_their_mean_size": 4.2}, "r²SCAN-D4 against ωB97M-V": {"on_each_member's_sign": {"agree": 7, "disagree": 0}, "on_each_pair's_order": {"agree": 15, "disagree": 0, "too_close_to_tell": 6}, "mean_difference": -2.1, "mean_absolute_difference_as_percent_of_the_mean_size": 3.0, "mean_absolute_difference_in_changes_between_members_as_percent_of_their_mean_size": 5.5}, "ωB97M(2) against ωB97M-V": {"on_each_member's_sign": {"agree": 7, "disagree": 0}, "on_each_pair's_order": {"agree": 14, "disagree": 0, "too_close_to_tell": 7}, "mean_difference": -3.3, "mean_absolute_difference_as_percent_of_the_mean_size": 4.2, "mean_absolute_difference_in_changes_between_members_as_percent_of_their_mean_size": 6.3}, "CCSD(T) against ωB97M-V": {"on_each_member's_sign": {"agree": 7, "disagree": 0}, "on_each_pair's_order": {"agree": 16, "disagree": 0, "too_close_to_tell": 5}, "mean_difference": -3.29, "mean_absolute_difference_as_percent_of_the_mean_size": 4.2, "mean_absolute_difference_in_changes_between_members_as_percent_of_their_mean_size": 6.7}}}, {"quantity": "the saddle point's enthalpy over the separate reactants at 298 K, in kJ/mol", "methods_and_checks": ["Single points, in Gaussian bases, on PBE0-D3(BJ) structures, with shared vibrational and spin–orbit terms. CCSD(T) is in a triple-zeta basis, with MP2's correction to quadruple zeta. A member may never have been made. The check that follows covers only the members that are marked as within it. A check on 9 measured activation energies (of β-hydride elimination from alkyls of B, Al and Ga, and of the decay of SiH4, Si2H6 and GeH4) missed its marks, as only 5 gave a saddle in PBE0. With ωB97M-V added for such saddles, 9 of the same cases give one, and ωB97M-V is off by a mean of 10 kJ/mol (6.3%), and most on Si2H6, whose saddle lies under its products. Its changes between like molecules are 83% off, and too few are clear for a verdict. Any complex of the two reactants isn't calculated here. Where a Lewis acid meets a base such as NH3 or H2O, the barrier from their complex can be higher by 100 kJ/mol or more."], "members": [{"member": "TiMe4", "ωB97M-V": 57.2, "PBE0-D3(BJ)": 45.0, "r²SCAN-D4": 43.2, "ωB97M(2)": 52.4, "CCSD(T)": 48.3}, {"member": "ZrMe4", "ωB97M-V": 31.3, "PBE0-D3(BJ)": 23.2, "r²SCAN-D4": 19.6, "ωB97M(2)": 30.9, "CCSD(T)": 29.7}, {"member": "HfMe4", "ωB97M-V": 34.3, "PBE0-D3(BJ)": 26.7, "r²SCAN-D4": 23.8, "ωB97M(2)": 33.0, "CCSD(T)": 30.9}, {"member": "VMe4", "ωB97M-V": 72.9, "PBE0-D3(BJ)": 59.9, "r²SCAN-D4": 55.9, "ωB97M(2)": 62.7, "CCSD(T)": 59.1}, {"member": "SiMe4", "ωB97M-V": 217.8, "PBE0-D3(BJ)": 208.6, "r²SCAN-D4": 207.3, "ωB97M(2)": 224.0, "CCSD(T)": 223.2}, {"member": "GeMe4", "ωB97M-V": 228.7, "PBE0-D3(BJ)": 218.7, "r²SCAN-D4": 215.6, "ωB97M(2)": 234.6, "CCSD(T)": 236.1}, {"member": "SnMe4", "ωB97M-V": 172.0, "PBE0-D3(BJ)": 160.8, "r²SCAN-D4": 152.6, "ωB97M(2)": 176.8, "CCSD(T)": 177.3}], "agreement": {"margin": 4.0, "all methods": {"on_each_member's_sign": {"agree": 7, "disagree": 0}, "on_each_pair's_order": {"agree": 20, "disagree": 0, "too_close_to_tell": 1}}, "PBE0-D3(BJ) against ωB97M-V": {"on_each_member's_sign": {"agree": 7, "disagree": 0}, "on_each_pair's_order": {"agree": 20, "disagree": 0, "too_close_to_tell": 1}, "mean_difference": -10.2, "mean_absolute_difference_as_percent_of_the_mean_size": 8.8, "mean_absolute_difference_in_changes_between_members_as_percent_of_their_mean_size": 2.5}, "r²SCAN-D4 against ωB97M-V": {"on_each_member's_sign": {"agree": 7, "disagree": 0}, "on_each_pair's_order": {"agree": 20, "disagree": 0, "too_close_to_tell": 1}, "mean_difference": -13.7, "mean_absolute_difference_as_percent_of_the_mean_size": 11.8, "mean_absolute_difference_in_changes_between_members_as_percent_of_their_mean_size": 3.9}, "ωB97M(2) against ωB97M-V": {"on_each_member's_sign": {"agree": 7, "disagree": 0}, "on_each_pair's_order": {"agree": 20, "disagree": 0, "too_close_to_tell": 1}, "mean_difference": 0.0286, "mean_absolute_difference_as_percent_of_the_mean_size": 4.1, "mean_absolute_difference_in_changes_between_members_as_percent_of_their_mean_size": 7.1}, "CCSD(T) against ωB97M-V": {"on_each_member's_sign": {"agree": 7, "disagree": 0}, "on_each_pair's_order": {"agree": 20, "disagree": 0, "too_close_to_tell": 1}, "mean_difference": -1.37, "mean_absolute_difference_as_percent_of_the_mean_size": 5.6, "mean_absolute_difference_in_changes_between_members_as_percent_of_their_mean_size": 9.4}}}]}